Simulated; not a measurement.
{"formula": "Cu(IO3)2·2H2O", "space_group": "P2_1/c", "property": "relaxed structure and formation energy", "method": {"name": "r²SCAN+rVV10", "program": "dft", "known_error": "On layered crystals in our tests, it missed measured formation enthalpies by 0.08 eV per atom and volumes by 1.9% on average. Its competing phases and elements may have used any of our builds. Put on one zero, their energies agreed within 0.13 meV per atom in nine of ten, but about one magnetic run in fifty ended in another state."}, "notes": ["A learned potential took the relaxation's first steps, and DFT finished it. No distortion of lower symmetry was looked for, except any that an order of spins or orbitals brings, so the crystal may be unstable against one.", "The values with spin–orbit coupling rest on a further run, with no atom moved and the spins started along c. All the others leave it out.", "The hull is built from a list of measured and predicted phases of these elements, in the same method. Most of those were relaxed by a learned potential and then loosely by DFT, which in a few left the potential's cell as it was.", "In our tests the cohesive energies of 22 transition metals missed by 0.4 eV per atom on average, and a compound carries its elements' errors in proportion.", "The formation energy leaves out zero-point energy, which matters with so much hydrogen.", "A label such as H1 counts that element's sites, in the structure's order.", "The formation energy is relative to fcc Cu, H₂ molecules, solid I₂ and O₂ molecules.", "Our list of phases has no other structure of this formula, so none was compared.", "Without a U, the gap in r²SCAN+rVV10 of a compound with moments on an open d shell can be several times too narrow.", "r²SCAN+rVV10 can choose the wrong magnetic order, or give one to a crystal that really has none."], "caution": "Some of these results are doubtful; see the notes after them.", "structure": {"cell": {"a": 6.658, "b": 4.66, "c": 11.198, "beta": 103.77}, "sites": [["Cu", "2a", 0, 0, 0], ["H", "4e", 0.1818, 0.0803, 0.428], ["H", "4e", 0.3432, 0.2344, 0.54], ["I", "4e", 0.2612, 0.6243, 0.2666], ["O", "4e", 0.0704, 0.6945, 0.8348], ["O", "4e", 0.2113, 0.7131, 0.6148], ["O", "4e", 0.2245, 0.2317, 0.9676], ["O", "4e", 0.4781, 0.6511, 0.8408]], "relaxed_in": "r²SCAN+rVV10", "before_relaxation": {"source": "a measured one from the Crystallography Open Database", "space_group": "P2_1/c", "cell": {"a": 6.728, "b": 4.813, "c": 11.165, "beta": 103.34}, "sites": [["Cu", "2a", 0, 0, 0], ["H", "4e", 0.179, 0.117, 0.427], ["H", "4e", 0.345, 0.221, 0.541], ["I", "4e", 0.2606, 0.6362, 0.2666], ["O", "4e", 0.0705, 0.6995, 0.8364], ["O", "4e", 0.2101, 0.7078, 0.6151], ["O", "4e", 0.2209, 0.2329, 0.9689], ["O", "4e", 0.4765, 0.6552, 0.8407]]}}, "values": {"formation_energy_eV_per_atom": -0.704, "energy_above_hull_meV_per_atom": 0, "cohesive_energy_eV_per_atom": 3.32, "band_gap_eV": 1.59, "gap_is_direct": true, "least_direct_gap_eV": 1.59, "density_g_per_cm3": 4.42, "volume_Å3_per_atom": 11.25, "magnetic_order": "antiferromagnetic", "kind_of_order_is_decided_in_this_method": false, "net_moment_μB_per_formula_unit": 0.0, "formation_energy_with_spin_orbit_eV_per_atom": -0.696, "band_gap_with_spin_orbit_eV": 1.56, "dimensions_of_bonding": 2, "is_polar": false, "nearest_neighbours_Å": {"H–O": 0.99, "I–O": 1.82, "Cu–O": 1.94}, "neighbours": {"Cu": "6 O (2 at 1.94, 2 at 1.95 and 2 at 2.47 Å) [CuO₆ octahedron, uneven bonds, angles 84 to 96°]", "H1 and H2": "1 O at 0.99 to 1.00 Å, facing 1 O at 1.61 to 1.71 Å (O–H···O 167 to 174°)", "I": "3 O (2 at 1.82 and 1 at 1.84 Å) [IO₃ trigonal pyramid]", "O1": "1 H at 1.71 Å (bonded to another atom), 1 I at 1.84 Å and 1 Cu at 2.47 Å (I–O–Cu 109°)", "O2": "1 I at 1.82 Å and 1 Cu at 1.94 Å (I–O–Cu 141°)", "O3": "2 H at 0.99 and 1.00 Å (108° apart) and 1 Cu at 1.95 Å", "O4": "1 H at 1.61 Å (bonded to another atom) and 1 I at 1.82 Å"}, "lowest_mixture_of_other_formulas": [{"formula": "Cu(IO3)2", "space_group": "P2_1/m", "share_of_atoms": 0.6, "formation_energy_eV_per_atom": -0.456, "structure_is_from": "the Materials Project"}, {"formula": "H2O", "space_group": "R-3", "share_of_atoms": 0.4, "formation_energy_eV_per_atom": -1.067, "structure_is_from": "the Materials Project"}], "energy_above_that_mixture_meV_per_atom": -4}, "measured": ["Measured at an unlisted temperature: a = 6.728 Å, b = 4.813 Å, c = 11.165 Å and β = 103.34° (Ghose and Wan, American Mineralogist 63, 172, 1978; COD 9000602). The relaxed volume is 4.1% smaller. In the measured cell, the relaxed fractional coordinates put every atom but H within 0.06 Å of its measured place, and every H within 0.18 Å. A measured place of H is often rough, above all where it was found with X-rays, which hardly see H and put it too near the atom that it is bonded to.", "Measured: volume 11.73 Å³/atom (diffraction)."], "notes_on_the_results": {"notes": ["The lowest orders that were compared lie within 1 meV per magnetic atom of each other, so in this method the crystal would order only below about 10 K, if at all, unless other pairs of spins couple more strongly.", "Through its 6 O, Cu shares corners with 4 I. Through its 3 O, I shares corners with 2 Cu.", "The strongest bonds, judged by their lengths, form layers, and the shortest contact between those is H–O at 1.61 Å. Between atoms other than H it is O–O at 2.61 Å.", "The magnetic order is undecided, since the lowest states are too close to rank with confidence.", "The gap depends on the order: in r²SCAN+rVV10 and on the same k-points, another state, with a net moment of 1.0 μB per formula unit, has a gap that is 0.09 eV narrower.", "The band gap is direct, at the zone-boundary point k = (0.5, 0.5, −0.5). Here k is in the reciprocal axes of the conventional cell."]}, "run_times": {"relaxation_and_ground_state": ["The learned potential PET-MAD, first guess at the structure, which DFT may not use (30 atoms): 28 s on 4 vCPUs (Intel Xeon).", "r²SCAN+rVV10 single point, 13 runs: from 7 s (30 atoms, 36 k-points, light settings) to 24 s (60 atoms, 16 k-points, spin-polarised, light settings) on 16 vCPUs (AMD EPYC), summing to 3.1 min.", "r²SCAN+rVV10 relaxation, 3 runs (30 atoms, spin-polarised): from 25 s (120 k-points, 2 steps) to 41 s (32 k-points, 12 steps) on 16 vCPUs (AMD EPYC), summing to 1.7 min.", "r²SCAN+rVV10 single point with band energies, 3 runs (30 atoms, spin-polarised): from 16 s (18 k-points, bands at 15 k-points) to 59 s (120 k-points, bands at 125 k-points) on 16 vCPUs (AMD EPYC), summing to 1.7 min.", "r²SCAN+rVV10+SOC single point with band energies (30 atoms, 18 k-points, bands at 15 k-points): 2.4 min on 16 vCPUs (AMD EPYC).", "Together these used 2.4 vCPU-hours."]}}